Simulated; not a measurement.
{"formula": "ScTaGe", "space_group": "P4/nmm", "property": "electric field gradients and quadrupole couplings", "method": {"name": "r²SCAN", "program": "dft", "known_error": "In our tests on 74 crystals, none a known magnet or with a U, 83 quadrupole couplings lay typically 10% from the measured ones, but small ones can be far off, and in four salts with nearly degenerate d orbitals Fe's Mössbauer splittings were mostly 1.6 to 3 times too large."}, "notes": ["The gradients are for atoms at rest. Vzz is the tensor's principal value of largest size. A coupling is the size of eQVzz/h, for the isotope's tabulated quadrupole moment Q (Stone, IAEA, INDC(NDS)-0833, 2021).", "Spin–orbit coupling is left out, which can move the gradients at and beside Ta. In our tests it moved some heavy elements' by next to nothing, and Bi's in Bi₂Se₃ by over half.", "The gradients are those of the magnetic state, whose order, uneven filling of the orbitals or slight distortion can give a site a gradient or an asymmetry that the structure's symmetry forbids. Where it makes a site's atoms differ, the largest is given. An NQR line leaves out the hyperfine field of that order, which would split it.", "The remaining notes are on the crystal's structure and ground state.", "r²SCAN can give a metal moments that are too large, or that the real one lacks, and can choose the wrong order."], "caution": "Some of these results are doubtful; see the notes after them.", "values": {"sites": {"Sc": {"Vzz_1e21_V_per_m2": -2.82, "asymmetry": 0.0, "Vzz_axis": "along c (towards a neighbouring Ge)", "isotope": "45Sc", "quadrupole_coupling_size_MHz": 15.0, "highest_NQR_line_MHz": 3.22}, "Ta": {"Vzz_1e21_V_per_m2": 7.82, "asymmetry": 0.0, "isotope": "181Ta", "quadrupole_coupling_size_MHz": 599, "highest_NQR_line_MHz": 128}, "Ge": {"Vzz_1e21_V_per_m2": -2.21, "asymmetry": 0.0, "isotope": "73Ge", "quadrupole_coupling_size_MHz": 10.5, "highest_NQR_line_MHz": 1.74}}}, "structure": {"origin_choice": 2, "cell": {"a": 3.913, "c": 7.422}, "sites": [["Sc", "2c", 0.25, 0.25, 0.3514], ["Ta", "2a", 0.75, 0.25, 0], ["Ge", "2c", 0.25, 0.25, 0.7367]], "relaxed_in": "r²SCAN", "starting_structure": "a calculated one from the Open Quantum Materials Database"}, "ground_state": {"method": "r²SCAN", "program": "dft", "energy_above_hull_meV_per_atom": 0, "magnetic_order": "ferromagnetic"}, "notes_on_the_results": {"notes": ["At Ta and Ge, a coarser mesh of k-points may change the gradient by up to a quarter, or by 0.04 × 10²¹ V/m² where it is small."]}, "run_times": {"this_property": ["r²SCAN single point with electric field gradients, 2 runs (6 atoms, spin-polarised): 22 s (1,536 k-points) and 49 s (3,388 k-points) on 16 vCPUs (AMD EPYC)."]}}